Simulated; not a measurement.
{"formula": "SnGeSe2", "space_group": "R3m", "property": "spin–orbit splittings at the band edges", "method": {"name": "r²SCAN with spin–orbit coupling", "program": "dft", "known_error": "In our tests on 11 semiconductors with no atom heavier than tellurium, r²SCAN's split-off energies were typically 5% under the measured ones (in Carrier and Wei, arXiv:cond-mat/0403409), while its gaps are usually too narrow, and its spin splittings have had only one test against measurement (Sakano et al., arXiv:1205.3005)."}, "notes": ["The bands, and so the gap, were made self-consistent with spin–orbit coupling, with no atom moved."], "caution": "The crystal's structure or ground state is in some doubt; see the notes after the results.", "values": {"r²SCAN_gap_without_the_coupling_eV": 0.11, "r²SCAN_gap_with_the_coupling_eV": 0.0}, "structure": {"cell": {"a": 3.911, "c": 24.044}, "sites": [["Sn", "3a", 0, 0, 0], ["Ge", "3a", 0, 0, 0.1741], ["Se", "3a", 0, 0, 0.6009], ["Se", "3a", 0, 0, 0.786]], "relaxed_in": "r²SCAN+rVV10", "starting_structure": "a calculated one from the Alexandria database"}, "ground_state": {"method": "r²SCAN+rVV10", "program": "dft", "energy_above_hull_meV_per_atom": 84, "magnetic_order": "none"}, "notes_on_the_results": {"notes": ["With the coupling any gap is under 0.05 eV in this functional, so there are no band edges to tell of.", "HSE06 with the coupling keeps a gap, of 0.12 eV.", "The remaining notes are on the crystal's structure and ground state.", "Another structure of this formula, one from the Materials Project in space group Pmc2_1, lies 62 meV per atom below the crystal.", "In r²SCAN+rVV10, a gap as narrow as this crystal's is often half the real one, or less."]}, "run_times": {"this_property": ["r²SCAN single point, 2 runs (4 atoms): 9 s (100 k-points) and 13 s (432 k-points) on 4 vCPUs (Intel Xeon).", "r²SCAN single point with band energies, 4 runs (4 atoms, 256 k-points): from 12 s (bands at 30 k-points) to 18 s (bands at 152 k-points) on 4 vCPUs (Intel Xeon), summing to 55 s.", "r²SCAN+SOC single point with band energies (4 atoms, 196 k-points, with a search for the band edges over many further k-points): 14 s on 16 vCPUs (Intel Xeon).", "Together these used 8.9 vCPU-minutes."]}}